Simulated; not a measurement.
{"series": "Core levels of the products of the adsorption of the compounds SiX4 on bare Ta(110)", "what_changes": "the ligands", "about": "These values are gathered from the members' own records, and the series may have further members that aren't given here. A pair of members is compared in the methods that have both. The methods disagree on it if two put it in opposite orders, each by more than any stated margin, and it's otherwise too close to tell if one is within that margin. Signs are counted likewise. A percentage is null where the mean size is within the margin. Agreement between methods doesn't show that they're right.", "quantities": [{"quantity": "Si 2p3/2 binding energy from the Fermi level, in eV", "methods_and_checks": ["Plane-wave PAW DFT in VASP 6.6.1, as the difference of total energies with and without a core hole, corrected on a surface for the hole's periodic images. Each functional takes the same structure, which r²SCAN+rVV10 in our DFT code relaxed, mostly from a learned potential's proposal. Each element's binding energies are tied to one measured line, so the functionals' agreement on their size shows little, and it's their changes between members that test them. The runs have a frozen core, and on our test molecules r²SCAN's 2p shifts of Al, Si, P and S were on average 6 to 7% larger than all-electron PySCF's, by up to 0.6 eV, and some metals' were off by as large a share or more. A small shift whose initial- and final-state parts nearly cancel can be off by a larger one. A member with unlike atoms of an element gives the sort that its note names. Unless the quantity names an element, that atom can be of another element from one member to the next, as the one that binds comes first. Outside metals each face has its own zero, its vacuum level, so a change of binding energy between faces includes that of their potentials, and spectra wouldn't show it as it stands. Members can differ in their site and coverage, and their own records have the known errors."], "members": [{"member": "SiH4", "note": "2p3/2 of Si in SiH, bonded to H, and to 4 Ta of the surface; its sort is unchecked against measurements", "r²SCAN": 98.22, "RPBE": 98.36, "PBEsol": 98.49}, {"member": "SiF4", "note": "2p3/2 of Si in F3Si, bonded to 3 F, and to Ta of the surface; its sort is unchecked against measurements", "r²SCAN": 101.74, "RPBE": 101.69, "PBEsol": 101.69}, {"member": "SiCl4", "note": "2p3/2 of Si in ClSi, bonded to Cl, and to 4 Ta of the surface; its sort is unchecked against measurements", "r²SCAN": 98.9, "RPBE": 99.0, "PBEsol": 99.14}], "agreement": {"margin": 0.1, "all methods": {"on_each_member's_sign": {"agree": 3, "disagree": 0}, "on_each_pair's_order": {"agree": 3, "disagree": 0}}, "RPBE against r²SCAN": {"on_each_member's_sign": {"agree": 3, "disagree": 0}, "on_each_pair's_order": {"agree": 3, "disagree": 0}, "mean_difference": 0.0633, "mean_absolute_difference_as_percent_of_the_mean_size": 0.1, "mean_absolute_difference_in_changes_between_members_as_percent_of_their_mean_size": 5.4}, "PBEsol against r²SCAN": {"on_each_member's_sign": {"agree": 3, "disagree": 0}, "on_each_pair's_order": {"agree": 3, "disagree": 0}, "mean_difference": 0.153, "mean_absolute_difference_as_percent_of_the_mean_size": 0.2, "mean_absolute_difference_in_changes_between_members_as_percent_of_their_mean_size": 9.1}}}, {"quantity": "shift of the named atom's line from the free molecule's, in eV", "methods_and_checks": ["Plane-wave PAW DFT in VASP 6.6.1, as the difference of total energies with and without a core hole, corrected on a surface for the hole's periodic images. Each functional takes the same structure, which r²SCAN+rVV10 in our DFT code relaxed, mostly from a learned potential's proposal. Each element's binding energies are tied to one measured line, so the functionals' agreement on their size shows little, and it's their changes between members that test them. The runs have a frozen core, and on our test molecules r²SCAN's 2p shifts of Al, Si, P and S were on average 6 to 7% larger than all-electron PySCF's, by up to 0.6 eV, and some metals' were off by as large a share or more. A small shift whose initial- and final-state parts nearly cancel can be off by a larger one. A member with unlike atoms of an element gives the sort that its note names. Unless the quantity names an element, that atom can be of another element from one member to the next, as the one that binds comes first. Outside metals each face has its own zero, its vacuum level, so a change of binding energy between faces includes that of their potentials, and spectra wouldn't show it as it stands. Members can differ in their site and coverage, and their own records have the known errors."], "members": [{"member": "SiH4", "note": "2p3/2 of Si in SiH, bonded to H, and to 4 Ta of the surface; counted from free SiH4's Si bonded to 4 H; its sort is unchecked against measurements", "r²SCAN": -3.99, "RPBE": -4.08, "PBEsol": -3.73}, {"member": "SiF4", "note": "2p3/2 of Si in F3Si, bonded to 3 F, and to Ta of the surface; counted from free SiF4's Si bonded to 4 F; its sort is unchecked against measurements", "r²SCAN": -5.25, "RPBE": -5.2, "PBEsol": -5.02}, {"member": "SiCl4", "note": "2p3/2 of Si in ClSi, bonded to Cl, and to 4 Ta of the surface; counted from free SiCl4's Si bonded to 4 Cl; its sort is unchecked against measurements", "r²SCAN": -6.41, "RPBE": -6.25, "PBEsol": -5.96}], "agreement": {"margin": 0.1, "all methods": {"on_each_member's_sign": {"agree": 3, "disagree": 0}, "on_each_pair's_order": {"agree": 3, "disagree": 0}}, "RPBE against r²SCAN": {"on_each_member's_sign": {"agree": 3, "disagree": 0}, "on_each_pair's_order": {"agree": 3, "disagree": 0}, "mean_difference": 0.04, "mean_absolute_difference_as_percent_of_the_mean_size": 1.9, "mean_absolute_difference_in_changes_between_members_as_percent_of_their_mean_size": 10.3}, "PBEsol against r²SCAN": {"on_each_member's_sign": {"agree": 3, "disagree": 0}, "on_each_pair's_order": {"agree": 3, "disagree": 0}, "mean_difference": 0.313, "mean_absolute_difference_as_percent_of_the_mean_size": 6.0, "mean_absolute_difference_in_changes_between_members_as_percent_of_their_mean_size": 9.1}}}, {"quantity": "shift from the substrate's own line, of a surface atom that the species has changed, in eV", "methods_and_checks": ["Plane-wave PAW DFT in VASP 6.6.1, as the difference of total energies with and without a core hole, corrected on a surface for the hole's periodic images. Each functional takes the same structure, which r²SCAN+rVV10 in our DFT code relaxed, mostly from a learned potential's proposal. Each element's binding energies are tied to one measured line, so the functionals' agreement on their size shows little, and it's their changes between members that test them. The runs have a frozen core, and on our test molecules r²SCAN's 2p shifts of Al, Si, P and S were on average 6 to 7% larger than all-electron PySCF's, by up to 0.6 eV, and some metals' were off by as large a share or more. A small shift whose initial- and final-state parts nearly cancel can be off by a larger one. A member with unlike atoms of an element gives the sort that its note names. Unless the quantity names an element, that atom can be of another element from one member to the next, as the one that binds comes first. Outside metals each face has its own zero, its vacuum level, so a change of binding energy between faces includes that of their potentials, and spectra wouldn't show it as it stands. Members can differ in their site and coverage, and their own records have the known errors."], "members": [{"member": "SiH4", "note": "4f7/2 of surface Ta bonded to H and 10 Ta, and to Si of the species; its sort is unchecked against measurements", "r²SCAN": 0.24, "RPBE": 0.23, "PBEsol": 0.22}, {"member": "SiF4", "note": "4f7/2 of surface Ta bonded to 10 Ta, and to F of the species; its sort is unchecked against measurements", "r²SCAN": 0.65, "RPBE": 0.61, "PBEsol": 0.62}, {"member": "SiCl4", "note": "4f7/2 of surface Ta bonded to 10 Ta, and to Si and Cl of the species; the mean of 2 at 0.33 and 1 at 0.63 in r²SCAN; its sort is unchecked against measurements", "r²SCAN": 0.43, "RPBE": 0.4, "PBEsol": 0.39}], "agreement": {"margin": 0.1, "all methods": {"on_each_member's_sign": {"agree": 3, "disagree": 0}, "on_each_pair's_order": {"agree": 3, "disagree": 0}}, "RPBE against r²SCAN": {"on_each_member's_sign": {"agree": 3, "disagree": 0}, "on_each_pair's_order": {"agree": 3, "disagree": 0}, "mean_difference": -0.0267, "mean_absolute_difference_as_percent_of_the_mean_size": 6.1, "mean_absolute_difference_in_changes_between_members_as_percent_of_their_mean_size": 7.3}, "PBEsol against r²SCAN": {"on_each_member's_sign": {"agree": 3, "disagree": 0}, "on_each_pair's_order": {"agree": 3, "disagree": 0}, "mean_difference": -0.03, "mean_absolute_difference_as_percent_of_the_mean_size": 6.8, "mean_absolute_difference_in_changes_between_members_as_percent_of_their_mean_size": 4.9}}}]}